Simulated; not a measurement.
{"formula": "Sr2ZnSn2OS6", "space_group": "P-42_1m", "property": "the gap in a hybrid made for molecules, with unscreened exchange at long range", "method": {"name": "a long-range corrected hybrid, starting from the crystal as relaxed in r²SCAN", "program": "dft", "settings": {"hybrid": "LC-wPBE"}, "run_in": "LC-ωPBE", "as_run": ["The DFT code calculated the crystal as relaxed in r²SCAN, with no atom moved, in LC-ωPBE, which has no exact exchange at short range and 100% at long range, on PBE."], "in_general": "CAM-B3LYP (Yanai et al., 2004) and LC-ωPBE (Vydrov and Scuseria, 2006) lack a crystal's screening. Spin–orbit coupling and zero-point motion are left out. Allowing for those, in our tests CAM-B3LYP's gaps were 1 to 3 eV too wide in semiconductors and main-group oxides, and LC-ωPBE's 4 to 5, reaching 5 and 7 with partly filled d shells. CAM-B3LYP was within about 1 eV in alkali halides and alkaline-earth fluorides. The DFT code gives the levels and the moments. Our own scripts find the band edges, taking levels between the k-mesh's points from a like hybrid of shorter range."}, "notes": ["The DFT code calculated the crystal as relaxed in r²SCAN, with no atom moved, in LC-ωPBE, which has no exact exchange at short range and 100% at long range, on PBE."], "structure": {"cell": {"a": 9.702, "c": 6.367}, "sites": [["Sr", "4e", 0.1569, 0.6569, 0.4906], ["Zn", "2a", 0, 0, 0], ["Sn", "4e", 0.3669, 0.8669, 0.931], ["O", "2c", 0, 0.5, 0.2094], ["S", "4e", 0.3662, 0.8662, 0.2978], ["S", "8f", 0.0631, 0.1635, 0.2489]], "relaxed_in": "r²SCAN", "starting_structure": "a measured one from the Crystallography Open Database"}, "values": {"band_gap_by_LC-ωPBE_in_eV": 8.18}, "notes_on_the_results": {"notes": ["Band gap (LC-ωPBE): 8.18 eV, indirect, from M to Γ. The least direct gap is 8.19 eV, at Γ. r²SCAN's own gap is 2.47 eV, and its least direct gap is 2.51 eV."]}, "run_times": {"this_calculation": ["LC-ωPBE single point (24 atoms, 16 k-points): 82 s on 32 vCPUs (AMD EPYC)."]}}